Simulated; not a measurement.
{"formula": "CaAgSn2Se4", "space_group": "P2/m", "property": "optical response and colour of a metal", "method": {"name": "r²SCAN+rVV10", "program": "dft", "known_error": "In our tests on 21 metals, its reflectance near 633 nm missed the measured one by 4 percentage points in the median, but by 19 to 28 in copper, TiN and AuAl₂, and in an earlier test by 38 in VN."}, "notes": ["The spectrum is that of independent particles, without local fields or spin–orbit coupling. The free electrons' damping isn't calculated, but taken as 0.1 eV. The transitions between bands are smeared by 0.1 eV, and their lifetimes, which would smooth peaks and dips, are left out.", "A reflectance is a flat surface's at normal incidence, and the colour is that of its mirror reflection in daylight. They and ε are means over polarisations. The film is free-standing and has that mean ε, and the sunlight is AM1.5G. The sphere is far smaller than the wavelength, and a value for a range is a mean over photon energy.", "The lowest plasmon is taken as the first energy at which ε₁ rises through zero with an ε₂ under 2, or under 5 if that zero is sharp. The strongest peak of energy loss can lie far higher. Over 8 eV ε₁ often grazes zero, so the plasmon can be many eV wide, and another zero could have counted. Its energy hasn't been tested against measurement."], "structure": {"cell": {"a": 7.087, "b": 4.096, "c": 7.235, "beta": 109.28}, "sites": [["Ag", "1a", 0, 0, 0], ["Ca", "1e", 0.5, 0.5, 0], ["Sn", "1f", 0, 0.5, 0.5], ["Sn", "1g", 0.5, 0, 0.5], ["Se", "2m", 0.2541, 0, 0.7539], ["Se", "2n", 0.2489, 0.5, 0.2468]], "relaxed_in": "r²SCAN+rVV10", "starting_structure": "a calculated one from the Alexandria database"}, "values": {"unscreened_plasma_energy_of_free_electrons_eV": 2.68, "least_unscreened_plasma_energy_over_polarisations_eV": 2.43, "polarisation_of_plasmon_and_onset": "in the direction in which the crystal conducts best", "lowest_plasmon_eV": 15.3, "interband_onset_eV": null, "reflectance_percent": {"450 nm": 38, "550 nm": 34, "633 nm": 32, "650 nm": 31}, "permittivity_at_633_nm": {"ε1": 10, "ε2": 5.5}, "interband_ε2": {"0.5 eV": 11, "0.75 eV": 15, "1 eV": 6.3, "1.25 eV": 1.9, "1.5 eV": 4.8, "2 eV": 5.7, "3 eV": 13, "5 eV": 11}, "colour_CIELAB": {"L*": 64, "a*": 2, "b*": -5, "C*": 5}, "sunlight_absorbed_by_an_opaque_piece_percent": 65, "daylight_through_a_10_nm_film_percent": 46, "width_of_hyperbolic_range_eV": 0.0, "absorption_of_a_small_sphere_in_water_um2_per_um3": {"400 to 700 nm": 7.0, "700 to 1350 nm": 6.4}, "mean_interband_ε2_from_800_to_2500_nm": 7.7}, "ground_state": {"method": "r²SCAN+rVV10", "program": "dft", "energy_above_hull_meV_per_atom": 72, "magnetic_order": "none"}, "notes_on_the_results": {"notes": ["The free electrons' plasma energy is 2.68 eV (2.9 at 17° from c, 2.7 along b and 2.4 at 36° from a). The plasmon is given for light polarised in the direction in which the crystal conducts best. That polarisation's ε₁ first rises through zero at 1.04 eV, but with an ε₂ of 5.9 that is too damped to count as a plasmon. The lowest zero that is sharp, or has little loss, is the plasmon at 15.30 eV.", "Up to 8 eV, the mean ε₂ of the transitions between bands has local peaks of 14 at 0.7 eV and 16 at 3.6 eV. For light polarised in the direction in which the crystal conducts best, the ε₂ of the transitions between bands is already over 1 at 0.3 eV, the lowest energy that is looked at, so no onset is given. A clear window, in which it stays under 1 just above the plasmon, is looked for only where the plasmon lies under 5 eV.", "At 633 nm, depending on the polarisation, the reflectance runs from 29 to 34%, a contrast of 5 points.", "Between 0.5 and 5 eV, a small sphere of it in water absorbs with its most prominent peak at 1.05 eV, where its cross-section for each volume is 16 μm² per μm³ and ε is −2.9 + 5.1i for the polarisation that absorbs most. By 5 eV that cross-section has risen further, to 50. The sphere's plasmon needs ε₁ near −3.5 and a small ε₂.", "From 0.54 eV to 0.83 eV, ε₁ is negative for one polarisation and positive for another, and that is the widest of several such stretches. But to count as hyperbolic it has to be larger in size than ε₂ in both, and no such range is 0.05 eV wide. Within that stretch it comes nearest at 0.72 eV, where ε is −4.3 + 15i at 5° from c and 3.8 + 18i along b."]}, "run_times": {"this_property": ["r²SCAN+rVV10 single point with independent-particle optics (8 atoms, 324 k-points, 122 bands, k·p interpolation between the k-points): 36 s on 16 vCPUs (AMD EPYC)."]}}